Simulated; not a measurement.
{"formula": "LaYMg", "space_group": "I4mm", "property": "plasma frequency and Fermi velocity", "method": {"name": "r²SCAN", "program": "The DFT code and BoltzTraP2 26.3.1", "known_error": "In our tests on 28 metals, its plasma frequencies missed the measured ones by 13% in the median and were mostly too high, most of all in the magnets Fe and FeSn, at 1.7 and 2.6 times the measured."}, "notes": ["BoltzTraP2 interpolated the bands from 210 irreducible k-points. The sums over the Fermi surface are at 300 K, without spin–orbit coupling. The plasma frequency is Drude's, unscreened. All electrons are taken to have one mean free path λ, which isn't calculated. Correlations that make electrons heavier are left out.", "These are the figures of the magnetic order that is given, and can change much with that order.", "The remaining notes are on the crystal's structure and ground state.", "r²SCAN can give a metal moments that are too large, or that the real one lacks, and can choose the wrong order."], "caution": "The crystal's structure or ground state is in some doubt; see the notes after the results.", "structure": {"cell": {"a": 3.79, "c": 13.312}, "sites": [["La", "2a", 0, 0, 0], ["Y", "2a", 0, 0, 0.3125], ["Mg", "2a", 0, 0, 0.667]], "relaxed_in": "r²SCAN", "starting_structure": "a calculated one from the Alexandria database"}, "values": {"plasma_frequency_eV": 2.69, "rms_fermi_velocity_1e5_m_per_s": 3.22, "resistivity_times_mean_free_path_1e-16_ohm_m2": 23.4, "lowest_plasma_frequency_eV": 2.18, "highest_plasma_frequency_eV": 2.92, "resistivity_times_mean_free_path_along_best_axis_1e-16_ohm_m2": 20.0, "resistivity_times_mean_free_path_along_worst_axis_1e-16_ohm_m2": 35.2, "spin_polarisation_of_current_percent": 1}, "ground_state": {"method": "r²SCAN", "program": "dft", "energy_above_hull_meV_per_atom": 29, "magnetic_order": "ferromagnetic", "kind_of_order_is_decided_in_this_method": false}, "notes_on_the_results": {"notes": ["The plasma frequency is 2.92 eV in the ab plane and 2.18 along c, with a root mean square of 2.69.", "The resistivity times λ is 20.0 × 10⁻¹⁶ Ω m² in the ab plane and 35.2 along c, with a harmonic mean of 23.4.", "The mean plasma frequency is 1.91 eV for the majority spin and 1.90 eV for the minority spin, which add in squares. In these sums the two spins have 0.39 and 0.46 states per eV and atom, with root-mean-square velocities of 3.37 and 3.08 × 10⁵ m/s. With one relaxation time, the current's spin polarisation is 1%, in favour of the majority spin.", "The remaining notes are on the crystal's structure and ground state.", "The magnetic order is undecided, since the lowest states are too close to rank with confidence."]}, "run_times": {"this_property": ["r²SCAN single point with band energies, 3 runs (3 atoms, 3,200 k-points, spin-polarised): from 17 s (bands at 87 k-points) to 24 s (bands at 320 k-points) on 16 vCPUs (AMD EPYC), summing to 65 s.", "BoltzTraP2, band interpolation and Boltzmann transport, 2 runs (3 atoms, 7 bands): 4 s (87 irreducible k-points) and 5 s (210 irreducible k-points) on 4 vCPUs (Intel Xeon).", "Together these used 18 vCPU-minutes."]}}